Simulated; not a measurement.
{"formula": "C13H9NO6", "space_group": "P-1", "property": "effective masses", "method": {"name": "r²SCAN+rVV10 without spin–orbit coupling or phonons, as the bare bands' conductivity masses, averaged over each edge's carriers at 300 K", "program": "The DFT code and BoltzTraP2 26.3.1"}, "notes": ["A carrier's mass is the harmonic mean over directions.", "The distance to the next band is the least at one k-point, among the states within 0.1 eV of the edge.", "Coordinates of k are in the reciprocal axes of the conventional cell.", "The remaining notes are on the crystal's structure and ground state.", "In a crystal of molecules, the gap in r²SCAN+rVV10 was typically 35 to 45% narrower than by G₀W₀ in our tests."], "values": {"electron_mass_mₑ": 9.9, "electron_masses_by_direction_mₑ": {"at 23° from [01−1]": 4.7, "at 14° from [011]": 14, "at 9° from the normal to the bc plane": 50}, "electron_density_of_states_mass_mₑ": 9.3, "effective_density_of_conduction_states_at_300_K_per_cm3": 7.1e+20, "conduction_bottom_at": "Γ", "distance_to_the_next_conduction_band_eV": 0.0, "hole_mass_mₑ": 9.1, "hole_masses_by_direction_mₑ": {"at 16° from [1−11]": 4.9, "at 17° from [1−1−1]": 10, "at 21° from [110]": 39}, "hole_density_of_states_mass_mₑ": 8.8, "effective_density_of_valence_states_at_300_K_per_cm3": 6.5e+20, "valence_top_at": "near k = (0.29, −0.21, 0.49)", "distance_to_the_next_valence_band_eV": 0.08}, "structure": {"cell": {"a": 7.262, "b": 8.096, "c": 9.654, "alpha": 87.34, "beta": 76.57, "gamma": 90.73}, "sites": [["C", "2i", 0.0372, 0.4156, 0.3463], ["C", "2i", 0.0678, 0.0755, 0.1644], ["C", "2i", 0.0792, 0.1858, 0.0381], ["C", "2i", 0.076, 0.6374, 0.1083], ["C", "2i", 0.0822, 0.7491, 0.989], ["C", "2i", 0.1013, 0.4018, 0.8], ["C", "2i", 0.122, 0.5134, 0.6829], ["C", "2i", 0.1905, 0.9159, 0.3406], ["C", "2i", 0.2205, 0.0227, 0.215], ["C", "2i", 0.2136, 0.4551, 0.2556], ["C", "2i", 0.2366, 0.5625, 0.1371], ["C", "2i", 0.2614, 0.2241, 0.9396], ["C", "2i", 0.3561, 0.8661, 0.3991], ["H", "2i", 0.027, 0.3269, 0.4357], ["H", "2i", 0.0883, 0.0477, 0.6843], ["H", "2i", 0.2178, 0.7803, 0.9172], ["H", "2i", 0.262, 0.5419, 0.617], ["H", "2i", 0.3128, 0.8435, 0.5143], ["H", "2i", 0.3623, 0.0593, 0.1588], ["H", "2i", 0.3749, 0.5916, 0.0691], ["H", "2i", 0.4126, 0.7516, 0.3517], ["H", "2i", 0.4706, 0.9588, 0.3714], ["O", "2i", 0.0273, 0.8613, 0.4015], ["O", "2i", 0.1071, 0.9704, 0.7678], ["O", "2i", 0.2593, 0.3321, 0.8235], ["O", "2i", 0.3695, 0.3191, 0.4079], ["O", "2i", 0.4148, 0.1735, 0.9454], ["O", "2i", 0.4783, 0.6289, 0.8113], ["N", "2i", 0.3797, 0.3765, 0.2864]], "relaxed_in": "r²SCAN+rVV10", "starting_structure": "a measured one from the Crystallography Open Database"}, "ground_state": {"method": "r²SCAN+rVV10", "program": "dft", "energy_above_hull_meV_per_atom": 345, "magnetic_order": "none"}, "notes_on_the_results": {"notes": ["The remaining notes are on the crystal's structure and ground state.", "Its volume ends 8% smaller than in the measured structure from which it began. The calculation leaves out thermal and zero-point expansion."], "on_the_method": {"known_error": "We have no test on crystals of molecules or on bands as narrow as its electrons' and holes', whose masses depend strongly on the functional, and whose real carriers often hop as small polarons."}}, "run_times": {"this_property": ["r²SCAN+rVV10 single point with band energies, 6 runs (58 atoms, 24 k-points): from 12 s (bands at 2 k-points) to 81 s (bands at 320 k-points) on 16 vCPUs, summing to 4.4 min.", "BoltzTraP2, band interpolation and Boltzmann transport (58 atoms, 8 bands, 399 irreducible k-points): 5 s on 4 vCPUs (AMD EPYC).", "Together these used 71 vCPU-minutes."]}}